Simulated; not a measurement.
{"formula": "Ce2ONS", "space_group": "P3m1", "property": "band gap", "method": {"name": "HSE06, without phonons or spin–orbit coupling", "program": "dft", "known_error": "We have no test on such magnets, and in our tests on 44 magnetic insulators of 3d metals HSE06 missed the measured gap by 0.7 eV on average."}, "notes": ["The least direct gap is taken within one spin.", "HSE06's band edges were sought on its k-mesh, at points where the ground state's bands lie at or near their edges, and where its own levels pointed to a narrower gap. So a place that symmetry doesn't fix is usually taken from those bands, and is only rough.", "Coordinates of k are in the reciprocal axes of the conventional cell.", "The remaining notes are on the crystal's structure and ground state.", "r²SCAN leaves the 4f electron of trivalent Ce at the Fermi level, which can make an insulator a metal. A partly filled 4f shell has several states in r²SCAN, and a calculation can end in one that is up to 0.1 eV per atom above the lowest.", "r²SCAN can give a metal moments that are too large, or that the real one lacks, and can choose the wrong order."], "caution": "The crystal's structure or ground state is in some doubt; see the notes after the results.", "values": {"band_gap_eV": 0.96, "gap_type": "indirect", "valence_top_at": "H", "conduction_bottom_at": "near k = (0.33, 0, 0.08)", "least_direct_gap_eV": 1.0, "least_direct_gap_at": "near k = (0.33, 0, 0.08)", "sizes_of_the_largest_moments_within_atomic_spheres_μB": {"Ce": 0.87}}, "structure": {"cell": {"a": 3.944, "c": 6.784}, "sites": [["Ce", "1a", 0, 0, 0], ["Ce", "1b", "1/3", "2/3", 0.4275], ["O", "1a", 0, 0, 0.3471], ["N", "1b", "1/3", "2/3", 0.0892], ["S", "1c", "2/3", "1/3", 0.7109]], "relaxed_in": "r²SCAN", "starting_structure": "a calculated one from the Alexandria database"}, "ground_state": {"method": "r²SCAN", "program": "dft", "energy_above_hull_meV_per_atom": 0, "band_gap_eV": 0.0, "magnetic_order": "ferromagnetic", "kind_of_order_is_decided_in_this_method": false}, "notes_on_the_results": {"notes": ["Both edges belong to the majority spin.", "The structure was relaxed as a metal's, since r²SCAN leaves it no gap.", "The remaining notes are on the crystal's structure and ground state.", "The magnetic order is undecided, since the lowest states are too close to rank with confidence."]}, "run_times": {"this_property": ["HSE06 single point with band energies, 3 runs (5 atoms, 196 k-points, spin-polarised): from 2.2 min (bands at 9 k-points) to 8.6 min (bands at 14 k-points) on 16 vCPUs (Intel Xeon), summing to 18 min.", "PBEsol+U single point, 2 runs (5 atoms, 36 k-points, spin-polarised): 9 to 15 s each on 4 vCPUs (Intel Xeon).", "PBEsol+U search for the lowest filling of the orbitals (5 atoms, 36 k-points, spin-polarised, light settings): 25 s on 4 vCPUs (Intel Xeon).", "Together these used 4.8 vCPU-hours."]}}